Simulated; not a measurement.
{"formula": "Cs2PtBr4", "space_group": "P4/mmm", "property": "spin–orbit splittings at the band edges", "method": {"name": "r²SCAN with spin–orbit coupling", "program": "dft", "known_error": "In our tests on 11 semiconductors with no atom heavier than tellurium, r²SCAN's split-off energies were typically 5% under the measured ones (in Carrier and Wei, arXiv:cond-mat/0403409), while its gaps are usually too narrow, and its spin splittings have had only one test against measurement (Sakano et al., arXiv:1205.3005)."}, "notes": ["The bands, and so the gap, were made self-consistent with spin–orbit coupling, with no atom moved.", "The crystal has an inversion, which with time reversal keeps every level twofold, so no band's spins are split.", "The remaining notes are on the crystal's structure and ground state.", "In our tests on compounds of Rh, Ir, Pd, Pt or Au with oxygen or a halogen, the gap in r²SCAN+rVV10 was typically 30 to 50% narrower than HSE06's, which may itself be too wide.", "With spin–orbit coupling a gap in r²SCAN+rVV10 is usually too narrow, so it needn't be nearer the real one than the gap without."], "structure": {"cell": {"a": 7.59, "c": 4.9}, "sites": [["Cs", "2e", 0, 0.5, 0.5], ["Pt", "1a", 0, 0, 0], ["Br", "4j", 0.2286, 0.2286, 0]], "relaxed_in": "r²SCAN+rVV10", "starting_structure": "a calculated one, made by putting other elements into a structure from the Materials Project or the Crystallography Open Database and relaxing it with the learned potential PET-OMat"}, "values": {"r²SCAN_gap_without_the_coupling_eV": 1.98, "r²SCAN_gap_with_the_coupling_eV": 1.66, "valence_top_at": "M", "conduction_bottom_at": "M", "valence_spin_splitting_meV": 0, "valence_spin_splitting_coefficient_α_eV_Å": 0, "conduction_spin_splitting_meV": 0, "conduction_spin_splitting_coefficient_α_eV_Å": 0}, "ground_state": {"method": "r²SCAN+rVV10", "program": "dft", "energy_above_hull_meV_per_atom": 68, "magnetic_order": "none"}, "notes_on_the_results": {"notes": ["Without the coupling, the valence edge at M has three levels within 99 meV. With it, the second pair of levels there lies 297 meV lower than the first, and the third 718 meV lower. The closest fit to one threefold level has a split-off energy of 564 meV. That doesn't count as a value, since the fit misses one of the levels by 118 meV.", "Without the coupling, the conduction edge isn't a threefold level that lies clear of the other bands, so it gets no split-off energy."]}, "run_times": {"this_property": ["r²SCAN single point, 2 runs (7 atoms): 6 s (45 k-points) and 11 s (128 k-points) on 4 vCPUs (Intel Xeon).", "r²SCAN single point with band energies, 2 runs (7 atoms, 45 k-points): 7 s (bands at 15 k-points) and 12 s (bands at 43 k-points) on 4 vCPUs (Intel Xeon).", "r²SCAN+SOC single point with band energies (7 atoms, 45 k-points, with a search for the band edges over many further k-points): 8 s on 16 vCPUs (Intel Xeon).", "Together these used 4.5 vCPU-minutes."]}}